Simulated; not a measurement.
{"formula": "LiMgBi", "space_group": "F-43m", "property": "relaxed structure and formation energy", "method": {"name": "r²SCAN+rVV10", "program": "dft", "known_error": "On compounds with a large volume per atom in our tests, it missed measured formation enthalpies by 0.06 eV per atom and volumes by 1.7% on average. Its competing phases and elements may have used one too. Put on one zero, their energies agreed within 0.13 meV per atom in nine of ten, but about one magnetic run in fifty ended in another state."}, "notes": ["A learned potential took the relaxation's first steps, and DFT finished it. No distortion of lower symmetry was looked for, except any that an order of spins or orbitals brings, so the crystal may be unstable against one.", "The values with spin–orbit coupling rest on a further run, with no atom moved. All the others leave it out. In our tests on four compounds of Pb, formation energies lay 0.12 eV per atom below measured enthalpies on average without the coupling, and 0.03 below with it.", "The hull is built from a list of measured and predicted phases of these elements, in the same method. Most of those were relaxed by a learned potential and then loosely by DFT, which in a few left the potential's cell as it was.", "Without spin–orbit coupling, which lowers free atoms of Tl, Pb, Bi and Po, the cohesive energy is too high.", "The formation energy is relative to bcc Li, hcp Mg and rhombohedral Bi.", "Its two gaps alone don't show whether spin–orbit coupling has inverted the bands.", "Without spin–orbit coupling, the gap in r²SCAN+rVV10 of a compound of Pb, Bi or Po can be far wider than the real one, as it is in PbTe and Bi₂Te₃.", "With spin–orbit coupling a gap in r²SCAN+rVV10 is usually too narrow, unless the bands are inverted, so it needn't be nearer the real one than the gap without."], "structure": {"cell": {"a": 6.751}, "sites": [["Li", "4a", 0, 0, 0], ["Mg", "4b", 0.5, 0.5, 0.5], ["Bi", "4c", 0.25, 0.25, 0.25]], "relaxed_in": "r²SCAN+rVV10", "before_relaxation": {"source": "a calculated one from the Materials Project", "space_group": "F-43m", "cell": {"a": 6.781}, "sites": [["Li", "4a", 0, 0, 0], ["Mg", "4b", 0.5, 0.5, 0.5], ["Bi", "4c", 0.25, 0.25, 0.25]]}}, "values": {"formation_energy_eV_per_atom": -0.526, "energy_above_hull_meV_per_atom": 0, "cohesive_energy_eV_per_atom": 2.52, "band_gap_eV": 1.1, "gap_is_direct": true, "least_direct_gap_eV": 1.1, "density_g_per_cm3": 5.19, "volume_Å3_per_atom": 25.64, "magnetic_order": "none", "formation_energy_with_spin_orbit_eV_per_atom": -0.501, "band_gap_with_spin_orbit_eV": 0.53, "least_direct_gap_with_spin_orbit_eV": 0.53, "dimensions_of_bonding": 3, "is_polar": false, "nearest_neighbours_Å": {"Li–Bi": 2.92, "Mg–Bi": 2.92}, "neighbours": {"Li": "4 Bi at 2.92 Å and 6 Mg at 3.38 Å", "Mg": "4 Bi at 2.92 Å and 6 Li at 3.38 Å", "Bi": "4 Li at 2.92 Å and 4 Mg at 2.92 Å"}, "lowest_mixture_of_other_formulas": [{"formula": "Mg3Bi2", "space_group": "P-3m1", "share_of_atoms": 0.556, "formation_energy_eV_per_atom": -0.31, "structure_is_from": "the Materials Project"}, {"formula": "Li3Bi", "space_group": "Fm-3m", "share_of_atoms": 0.444, "formation_energy_eV_per_atom": -0.62, "structure_is_from": "the Materials Project"}], "energy_above_that_mixture_meV_per_atom": -78}, "measured": ["The measured thermal conductivity of the lattice is 5.2 W/(m K), at 300 K, by a four-probe thermal transport measurement, on a single crystal (OuYang et al., Chinese Physics B, 2021).", "Measured: band gap 0.4 eV (antifluorite type)."], "notes_on_the_results": {"notes": ["Learned potentials relaxed some other structures of this formula and put them higher, and DFT didn't calculate them. The nearest are in space groups P4/nmm and Pnma, and are estimated to lie about 75 and 85 meV per atom higher.", "The relaxed crystal is itself among the listed phases, one from the Materials Project, and the Materials Project or the COD lists a sample in its space group.", "No moments survive from a start with parallel spins.", "The band gap is direct, at Γ."]}, "run_times": {"relaxation_and_ground_state": ["r²SCAN+rVV10 single point, 3 runs (3 atoms): from 3 s (8×8×8 k-mesh) to 4 s (4×4×4 k-mesh) on 4 vCPUs (AMD EPYC), summing to 11 s.", "r²SCAN+rVV10 relaxation (3 atoms, 5×5×5 k-mesh, 4 steps): 4 s on 4 vCPUs (AMD EPYC).", "r²SCAN+rVV10 single point with band energies, 4 runs (3 atoms, 5×5×5 k-mesh): from 4 s (bands at 47 k-points) to 5 s (bands at 11 k-points) on 4 vCPUs (AMD EPYC), summing to 18 s.", "r²SCAN+rVV10+SOC single point with band energies, 2 runs (3 atoms, 4×4×4 k-mesh): 4 s (with a search for the band edges over many further k-points) and 5 s (bands at 8 k-points) on 4 vCPUs (AMD EPYC).", "Together these used 2.8 vCPU-minutes."]}}